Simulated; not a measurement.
{"formula": "Mg4Ir2Au", "space_group": "I4/mmm", "property": "orbital make-up of the electronic states", "method": {"name": "r²SCAN, with Löwdin's projections of the states", "program": "our DFT code", "known_error": "In our tests on 61 crystals, our DFT code and VASP agreed within 0.05 eV on a centre and 1 point on a share nine times in ten, but another choice of orbitals often changes a share by 10 to 60% of itself, and typically moves a centre by 0.1 eV, or by 0.3 for an early metal's d and 0.7 for a metal's p."}, "notes": ["Our DFT code projects the states on free atoms' orbitals, made orthogonal by Löwdin's method, and our own script averages over energy, so counts and shares are approximate.", "A shell's centre is the mean energy of the middle 80% of its filled states, over all its element's atoms, and its marks are the means around their 10% and 90% points. Its count includes its share of the bonds, so a formally empty shell has one too.", "Energies are from the Fermi level, and states are counted down to −12 eV. A shell may have gaps between its marks, so its centre is a mean and needn't be a level. Weight in a distant band can pull a mark far out, and the centre too.", "Densities of states are of both spins, and are converged to about 5%, except beside narrow peaks and in dips. Those at the Fermi level are averaged over about 0.1 eV, so beside a steep edge they take in its tail.", "These states are calculated without spin–orbit coupling, which would split Au 5d and Ir 5d."], "caution": "Some of these results are doubtful; see the notes after them.", "structure": {"cell": {"a": 6.276, "c": 6.203}, "sites": [["Mg", "8f", 0.25, 0.25, 0.25], ["Ir", "4c", 0, 0.5, 0], ["Au", "2a", 0, 0, 0]], "relaxed_in": "r²SCAN", "starting_structure": "a calculated one from the Alexandria database"}, "values": {"filled_shells": {"Ir 5d": {"electrons_per_atom": 8.7, "centre_eV": -2.15, "lower_mark_eV": -3.7, "upper_mark_eV": -1.0}, "Au 5d": {"electrons_per_atom": 9.8, "centre_eV": -5.6, "lower_mark_eV": -5.9, "upper_mark_eV": -4.3}}, "states_at_the_fermi_level_per_eV_per_atom": 0.28, "mean_states_per_eV_per_atom_in_ranges_from_the_fermi_level": {"−1.5 to 0 eV": 0.55, "−0.3 to 0 eV": 0.26, "0 to 0.3 eV": 0.39, "0 to 1.5 eV": 0.32}, "shares_at_the_fermi_level_percent": {"Ir 5d": 37, "Au 5d": 4, "the rest": 59}, "states_at_the_fermi_level_per_eV_per_atom_of_its_element": {"Ir 5d": 0.36, "Au 5d": 0.079}}, "ground_state": {"method": "r²SCAN", "program": "our DFT code", "energy_above_hull_meV_per_atom": 60, "magnetic_order": "none"}, "notes_on_the_results": {"notes": ["Within 1.5 eV of the Fermi level the density of states, per eV and atom and averaged over about 0.1 eV, is highest (1.04) at −0.95 eV. Within 1.5 eV of the Fermi level it is lowest (0.17) at +0.50 eV.", "The rest of the states lies in shells that aren't named, such as most elements' outer s, or in no orbital, as between the atoms. At the Fermi level it is so large that the named shells are a poor description. Most metals' empty p shells aren't projected on, so their neighbours' counts and shares take in part of that weight."]}, "run_times": {"this_property": ["Our DFT code, r²SCAN single point with density of states (7 atoms, 8×8×8 k-mesh, 15×15×15 k-mesh for the density of states): 14 s on 16 vCPUs (Intel Xeon)."]}}